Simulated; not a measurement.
{"formula": "Sc5O2", "space_group": "C2/c", "property": "plasma frequency and Fermi velocity", "method": {"name": "r²SCAN", "program": "The DFT code and BoltzTraP2 26.3.1", "known_error": "In our tests on 28 metals, its plasma frequencies missed the measured ones by 13% in the median and were mostly too high, most of all in the magnets Fe and FeSn, at 1.7 and 2.6 times the measured."}, "notes": ["BoltzTraP2 interpolated the bands from 1324 irreducible k-points. The sums over the Fermi surface are at 300 K, without spin–orbit coupling. The plasma frequency is Drude's, unscreened. All electrons are taken to have one mean free path λ, which isn't calculated. Correlations that make electrons heavier are left out.", "These are the figures of the magnetic order that is given, and can change much with that order.", "The remaining notes are on the crystal's structure and ground state.", "r²SCAN can give a metal moments that are too large, or that the real one lacks, and can choose the wrong order."], "caution": "Some of these results are doubtful; see the notes after them.", "values": {"plasma_frequency_eV": 0.88, "rms_fermi_velocity_1e5_m_per_s": 2.05, "resistivity_times_mean_free_path_1e-16_ohm_m2": 141, "lowest_plasma_frequency_eV": 0.83, "highest_plasma_frequency_eV": 0.91, "resistivity_times_mean_free_path_along_best_axis_1e-16_ohm_m2": 136, "resistivity_times_mean_free_path_along_worst_axis_1e-16_ohm_m2": 145}, "structure": {"cell": {"a": 14.182, "b": 5.508, "c": 6.204, "beta": 105.04}, "sites": [["Sc", "4e", 0, 0.0914, 0.25], ["Sc", "8f", 0.1009, 0.4248, 0.9703], ["Sc", "8f", 0.2021, 0.0725, 0.6399], ["O", "8f", 0.1529, 0.2435, 0.3087]], "relaxed_in": "r²SCAN", "starting_structure": "a calculated one from the Alexandria database"}, "ground_state": {"method": "r²SCAN", "program": "dft", "energy_above_hull_meV_per_atom": 47, "magnetic_order": "antiferromagnetic"}, "notes_on_the_results": {"notes": ["The plasma frequency is 0.83 eV at 18° from a and 0.91 across that direction, with a root mean square of 0.88. On their own k-mesh, these sums have 0.12 states per eV and atom at the Fermi level.", "The resistivity times λ is 136 × 10⁻¹⁶ Ω m² at 14° from the normal to the ab plane, 143 along b and 145 at 14° from a, with a harmonic mean of 141.", "In this method it has few carriers, whose number rests on a slight overlap of the bands, so these figures are only rough.", "The remaining notes are on the crystal's structure and ground state.", "Against the structure on which the magnetic orders were first compared, the lowest one's relaxation strains the crystal by up to 1.4% and shifts atoms by up to 0.07 Å.", "The ground state's bands, in r²SCAN, touch or overlap only slightly, and that functional can close a real gap."]}, "run_times": {"this_property": ["r²SCAN single point with band energies, 6 runs (14 atoms, 420 k-points, spin-polarised): from 74 s (bands at 320 k-points) to 10 min (bands at 662 k-points) on 16 vCPUs (Intel Xeon), summing to 24 min.", "BoltzTraP2, band interpolation and Boltzmann transport, 3 runs (14 atoms, 14 bands): from 5 s (434 irreducible k-points) to 11 s (1,324 irreducible k-points) on 4 vCPUs (AMD EPYC), summing to 22 s.", "Together these used 6.4 vCPU-hours."]}}